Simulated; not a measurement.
{"formula": "Ac2MgCoO6", "space_group": "Fm-3m", "property": "magnetocrystalline anisotropy and orbital moments", "method": {"name": "r²SCAN with spin–orbit coupling, by second variation with a local stand-in for r²SCAN's exchange–correlation kernel in the spins' response", "program": "dft", "known_error": "On insulators with first-row d³ or high-spin d⁵ ions in our tests, it missed the measured anisotropy by up to 0.35 meV per magnetic atom."}, "notes": ["These values belong to the calculated collinear order, which may well not be the real one, and another order would have others.", "The finest k-mesh has 1,568 points, with 136 empty bands and a smearing of 0.1 eV.", "In the calculated order, spins are opposed in half of the Co–Co pairs at 5.53 Å and in all at 7.83 Å. The real crystal's pattern can be another.", "The remaining notes are on the crystal's structure and ground state.", "In our tests on oxides, the gap in r²SCAN with a U missed measured ones by 0.5 eV on average, and was about as often too wide as too narrow.", "With spin–orbit coupling a gap in r²SCAN+U is usually too narrow, so it needn't be nearer the real one than the gap without.", "r²SCAN+U can choose the wrong magnetic order, or give one to a crystal that really has none."], "caution": "Some of these results are doubtful; see the notes after them.", "values": {"anisotropy_constant_MJ_per_m3": null}, "structure": {"cell": {"a": 7.825}, "sites": [["Mg", "4a", 0, 0, 0], ["Co", "4b", 0.5, 0.5, 0.5], ["Ac", "8c", 0.25, 0.25, 0.25], ["O", "24e", 0.2597, 0, 0]], "relaxed_in": "r²SCAN+U (U = 2.3 eV on Co)", "starting_structure": "a calculated one from the Alexandria database"}, "ground_state": {"method": "r²SCAN+U", "program": "dft", "energy_above_hull_meV_per_atom": 0, "magnetic_order": "antiferromagnetic"}, "notes_on_the_results": {"notes": ["None of the figures below is given as a value, since r²SCAN loses the gap that the crystal has in its ground state.", "Spin–orbit coupling is added to the collinear state by second variation. In r²SCAN the spin moments within atomic spheres are Co ±0.70, O ±0.03 μB. This calculation leaves out the U, so its moments and gap differ from the ground state's.", "The easiest direction comes out as [111]. Spins along [1 1 −2] cost 2.23 meV per magnetic atom more, and along [1 −1 0], the hardest, 2.23. The barrier between the first two is K = 2.98 MJ/m³, to within about 1.95 from the k-points and their smearing. The order has less symmetry than the crystal, and this is for the domain whose spins are reversed by the shortest step along [011] and kept by that along [0 1 −1].", "Orbital moments within atomic spheres, in second variation, with the spins along [111] and then along [1 1 −2], and positive where parallel to the atom's spin: Co 0.035 and 0.031 μB."]}, "run_times": {"this_property": ["r²SCAN single point with force-theorem magnetic anisotropy, 6 runs (20 atoms, spin-polarised): from 38 s (32 k-points) to 12 min (196 k-points, 1,568-point k-mesh for the non-self-consistent bands) on 16 vCPUs (Intel Xeon), summing to 25 min.", "pymatgen, Ewald sums of magnetic dipoles: 1 s on 4 vCPUs (AMD EPYC).", "Together these used 6.8 vCPU-hours."]}}